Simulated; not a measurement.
{"formula": "NaCa2IO6", "space_group": "P2_1/c", "property": "point defect", "of": {"defect": "Ca vacancy"}, "method": {"name": "r²SCAN supercell at one k-point, searched from several starting structures in PBEsol, corrected for its size, and set against HSE06's band edges", "program": "VASP 6.6.1, with our DFT code for the band edges and the permittivity, our DFT code for the search for higher spins, and pydefect 0.10.1 for the correction", "known_error": "This sort of defect wasn't checked systematically, but donors' levels deeper than 0.1 eV were 0.4 eV from measured ones on average, and anion vacancies' 0.6 eV, and localised holes were up to 0.8 eV too deep; formation energies were 0.5 eV off for Schottky and Frenkel pairs, nearly all in halides, and a like calculation of neutral oxygen vacancies was 0.8 eV off."}, "notes": ["Charges from +4 to −2 were calculated, in a supercell of 80 atoms whose images lie 11.0 Å apart. There, at one mean-value k-point, away from Γ, VASP relaxed 56 defect structures with PBEsol, and then, with r²SCAN, the best at each charge that the defect held. A relaxation stops, often at its first step in the second functional, once it is predicted to gain under 4 meV more in the first or 8 meV in the second, and that gain is counted. One that runs out of steps may have up to 50 meV left. The size correction (after Kumagai and Oba) uses a static permittivity of 8.8 to 12.4 by axis.", "The remaining notes are on the crystal's structure and ground state.", "The gap in r²SCAN is typically 20 to 30% too narrow, by our tests."], "caution": "Some of these results are doubtful; see the notes after them.", "structure": {"cell": {"a": 5.517, "b": 5.797, "c": 9.566, "beta": 124.07}, "sites": [["Na", "2a", 0, 0, 0], ["Ca", "4e", 0.2246, 0.0593, 0.7436], ["I", "2d", 0.5, 0, 0.5], ["O", "4e", 0.1769, 0.1749, 0.4543], ["O", "4e", 0.2636, 0.7333, 0.4276], ["O", "4e", 0.3933, 0.0565, 0.2789]], "relaxed_in": "r²SCAN", "starting_structure": "a calculated one from the Materials Project"}, "values": {"host_band_gap_eV": 4.89, "stable_charges": null, "transition_levels": [{"charges": "+3/+2", "above_valence_band_eV": 0.37, "below_conduction_band_eV": 4.52}, {"charges": "+2/+1", "above_valence_band_eV": 0.79, "below_conduction_band_eV": 4.1}, {"charges": "+1/0", "above_valence_band_eV": null, "below_conduction_band_eV": null}, {"charges": "0/-1", "above_valence_band_eV": null, "below_conduction_band_eV": null}, {"charges": "-1/-2", "above_valence_band_eV": 2.19, "below_conduction_band_eV": 2.69, "kind": "hole localised at the defect"}], "formation_energy_with_fermi_level_at_valence_band_top_eV": {"+3": 2.52, "+2": 2.89, "+1": 3.67, "0": null, "-1": 5.72, "-2": 7.92}, "formation_energy_with_fermi_level_in_mid_gap_eV": 3.03, "growth_for_these_energies": {"chemical_potentials_from_elements_at_0_K_eV": {"Ca": -5.51}, "in_equilibrium_with": ["I₂ gas at 1000 K and 1 bar", "solid Na₅IO₆ from the Materials Project", "solid CaO from the Materials Project"]}, "unpaired_electrons": {"+3": 1, "+2": 0, "+1": 1, "0": 0, "-1": 1, "-2": 0}, "capture_of_a_carrier": {"charge_before": -1, "captures": "electron", "zero_phonon_line_eV": 2.7, "relaxation_energy_eV": 1.55, "mean_phonon_energy_meV": 58, "huang_rhys_factor": 26.9, "classical_barrier_to_nonradiative_capture_eV": 0.21, "emission_peak_if_radiative_eV": 1.14, "emission_width_at_300_K_eV": 0.78}}, "ground_state": {"method": "r²SCAN", "program": "our DFT code", "energy_above_hull_meV_per_atom": 0, "magnetic_order": "none"}, "notes_on_the_results": {"notes": ["Aligned by the mean electrostatic potential, HSE06's valence-band top lies 0.84 eV below r²SCAN's, and its conduction-band bottom 0.38 eV above r²SCAN's, whose gap is 3.66 eV with the supercell's settings. These values leave out spin–orbit coupling, which hardly changes the ground state's gap. Unless it is said below, a deep level stays put while those edges move, so its depth changes by that edge's shift.", "The charges' crossing (+1/−2) lies 1.41 eV above the valence-band top. At the level (−1/−2) the hole is localised on a pair of O that were 2.59 Å apart. Its energy is taken from the orbital that it empties, in the distorted cell with that orbital filled, since r²SCAN would spread it out, and moves with the valence-band top from r²SCAN to HSE06.", "At a charge of −2, its 7 nearest O (at first 2.33 to 2.71 Å away) move by 0.1 to 0.3 Å outwards. At a charge of +1, with one unpaired electron and 93% of the atoms' spin on two O, one O atom nearby moves 1.0 Å, and then has 1 O at 1.31 Å, while 3 other O atoms move 0.6 to 0.8 Å towards the site. At a charge of +2, one O atom nearby moves 3.2 Å, into the empty site, and then has 2 O at 1.44 Å. At a charge of +3, with one unpaired electron and 51% of the atoms' spin on one O, one O atom nearby moves 3.2 Å, into the empty site, and then has 2 O at 1.44 Å. At a charge of −1 the defect has the localised hole. It is shared by two O, which close from 2.59 to 2.28 Å and hold 63% and 31% of its orbital.", "At a charge of 0 it or the atoms near it can rearrange, but the best such structure that was found seems to miss being stable by 0.26 eV (which isn't settled) where it comes nearest: one O atom nearby moves 2.5 Å, and then has 1 O at 1.48 Å, while 3 other O atoms move 1.8 to 2.4 Å.", "By these energies the crystal can't form from I₂ and O₂ at 1000 K and 1 bar (−1.06 eV for I and −1.10 eV for O), so the growth that needs the least of those gases is taken, whether or not it is the best.", "Where a closed shell's last filled and first empty orbitals lay close in energy and were at least partly localised, our DFT code relaxed it in r²SCAN both without spin and as a triplet. For the charge of +4, where they lay 0.07 eV apart, the triplet puts a hole into the valence band, and so isn't counted as a state of the defect; its total energy is 0.08 eV lower than the closed shell's. With the true, wider gap the defect might hold such a triplet, so the spin at +4 is unsure in r²SCAN. No state with opposed spins and no net moment was sought.", "At a charge of −1 the defect can capture an electron from the conduction-band bottom, which frees 2.70 eV. The atoms then move, by 3.0 amu^½ Å in mass-weighted distance, and give 1.55 eV to phonons, so the emission peaks at 1.14 eV. Of that relaxation, 0.40 eV is the correction for the cell's size, mostly for the ions' polarisation beyond it. The motion and its forces are only those within the cell. By the forces that set off that motion, the phonons' mean energy is 58 meV, and so the Huang–Rhys factor is 27. That makes the band 0.70 eV wide at half its height in the cold, and 0.78 eV at 300 K. The two states' parabolas cross 0.21 eV up, which is the classical barrier to capture without light. Any error in HSE06's gap passes into these energies. Stiff modes rule the phonons' mean energy, so the Huang–Rhys factor is a lower bound. The electron is taken from its band's edge, though by this method it first traps itself in this crystal, by 0.91 eV, which would lower the zero-phonon line by as much. In our tests in GaN, this method's emission peaks were 0.15 to 0.9 eV too low.", "At a charge of +2 at least one starting structure didn't settle, or rearranged the whole cell, and is left out. At a charge of 0 or above, the vacancy's holes can bond the anions around it in many ways. So further starting structures brought those anions together, or moved one towards the empty site. The most promising new structures, if any, were also relaxed in r²SCAN, and count where it finds them clearly lower. A still lower one isn't ruled out.", "This method gives each carrier all of its band edge's move from r²SCAN to HSE06, or none of it, though a carrier may really take a part. Carriers that several atoms near the defect share are given none, which may leave the calculated state too low at a charge of +4 and +3. So the energy at a charge of +4 turns on that, and isn't settled.", "The closed shell at a charge of 0 came out unstable beside a stable open one, from whose structure it wasn't started. So a lower form or spin of it may have been missed, and its energy and levels aren't settled. By this method a hole also traps itself in the perfect crystal, by 0.91 eV, so no more than the rest of its depth binds it to the defect.", "These numbers aren't settled, and are only for information. The charges that came out stable are +3, +2, +1, −1 and −2. With the Fermi level at the valence-band top, the formation energy came out at 3.01 eV at a charge of +4 and 4.96 eV at 0. Counted from the valence-band top, the runs put the level (+1/−1) at 1.02 eV.", "With the Fermi level less than 0.93 eV below the conduction-band bottom its energy is below zero, so it would form until it had pushed the Fermi level back.", "The level (+3/+2) lies inside r²SCAN's own valence band, and would leave the gap if it moved with that edge to HSE06's. The level (+2/+1) lies inside r²SCAN's own valence band, and would leave the gap if it moved with that edge to HSE06's. By this method, the last hole at a charge of +3 and +2 is bound hardly more deeply, if at all, than one that traps itself in the perfect crystal, which gains 0.91 eV with its self-interaction avoided. So it may belong or pass to the host, and those charges may not be stable. Only the nearest neighbours are listed, so longer bonds may be left out. HSE06 often makes so wide a gap too narrow, by a few tenths of an eV or, in the widest, by over 2 eV, so levels may lie further from one edge or both than is given, and one just inside the true gap may be missed. The edges' error also passes into the formation energies of charged states, and of those with a shallow or localised carrier."]}, "run_times": {"this_property": ["Our DFT code, r²SCAN single point (20 atoms, 36 k-points): 14 s on 4 vCPUs (Intel Xeon).", "Our DFT code, HSE06 single point with band energies (20 atoms, 24 k-points, bands at 3 k-points): 67 s on 16 vCPUs (Intel Xeon).", "Our DFT code, r²SCAN single point with band energies (20 atoms, 72 k-points, bands at 4 k-points): 19 s on 4 vCPUs (Intel Xeon).", "Our DFT code, r²SCAN DFPT Γ-point phonons, permittivity and Born charges with their ground state (20 atoms, 36 k-points, further k-points of its own for the field's response): 41 s on 16 vCPUs (AMD EPYC).", "pydefect, finite-size charge corrections, 53 runs: 1 to 4 s each on 4 vCPUs, summing to 2.2 min.", "Our DFT code, r²SCAN relaxation of a supercell's atoms, to compare its spins, 2 runs (79 atoms, 1 k-point): 3.9 min (4 steps) and 17 min (spin-polarised, 11 steps) on 4 vCPUs (Intel Xeon).", "Its runs, timed or not, include those on the perfect crystal, and any on an element, but not those behind its hull of competing phases."]}}